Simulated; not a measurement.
{"formula": "Sr4Cu3Mn2O4Se4", "space_group": "C222", "property": "Bader charges", "method": {"name": "r²SCAN, with Bader's analysis of the density", "program": "our DFT code", "known_error": "In our tests on over 100 crystals, our DFT code's and VASP's mean charges of an element differed by 0.01 e in the median, and by about 0.3 e at most, in perchlorates, where our DFT code's match a calculation with all the electrons."}, "notes": ["A Bader charge is not an oxidation state: in a salt it's usually smaller, and in an alloy it also counts how the atoms share the space.", "Our own script averages the atoms' charges, and gives any maximum of the density on a bond between two like atoms of a non-metal or metalloid to those atoms.", "Electrons between the atoms, as in an electride, count as an atom's unless the density has a maximum there.", "The remaining notes are on the crystal's structure and ground state.", "r²SCAN can give a metal moments that are too large, or that the real one lacks, and can choose the wrong order."], "caution": "The crystal's structure or ground state is in some doubt; see the notes after the results.", "structure": {"cell": {"a": 5.722, "b": 17.935, "c": 5.722}, "sites": [["Sr", "8l", 0.2495, 0.3454, 0.7504], ["Cu", "2a", 0, 0, 0], ["Cu", "2b", 0, 0.5, 0], ["Cu", "2c", 0.5, 0, 0.5], ["Mn", "4k", 0.25, 0.25, 0.2494], ["O", "4g", 0, 0.2486, 0], ["O", "4h", 0, 0.2502, 0.5], ["Se", "8l", 0.2489, 0.0808, 0.2512]], "relaxed_in": "r²SCAN", "starting_structure": "a calculated one from the Materials Project"}, "values": {"mean_charges_e": {"Sr": 1.52, "Cu": 0.33, "Mn": 1.49, "O": -1.39, "Se": -1.12}, "mean_basin_volumes_Å3": {"Sr": 16.6, "Cu": 14.0, "Mn": 10.1, "O": 13.2, "Se": 28.1}}, "ground_state": {"method": "r²SCAN", "program": "our DFT code", "energy_above_hull_meV_per_atom": 38, "magnetic_order": "antiferromagnetic"}, "notes_on_the_results": {"notes": ["The remaining notes are on the crystal's structure and ground state.", "The ground state's bands, in r²SCAN, touch or overlap only slightly, and that functional can close a real gap."]}, "run_times": {"this_property": ["Our DFT code, r²SCAN single point with Bader charges (34 atoms, 144 k-points, spin-polarised): 3.9 min on 16 vCPUs (AMD EPYC)."]}}